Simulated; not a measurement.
{"formula": "C18H34CoN4O14", "space_group": "P-1", "property": "relaxed structure and formation energy", "method": {"name": "r²SCAN+rVV10", "program": "dft", "known_error": "On molecular and organic crystals with hydrogen in our tests, none with a Hubbard U, it put 14 formation energies 0.1 eV per atom below their measured enthalpies, and made volumes 5% too small, on average. Its competing phases and elements may have used any of our builds. Put on one zero, their energies agreed within 0.13 meV per atom in nine of ten, but about one magnetic run in fifty ended in another state."}, "notes": ["DFT took every step of the relaxation. No distortion of lower symmetry was looked for, except any that an order of spins or orbitals brings, so the crystal may be unstable against one.", "The hull is built from a list of measured and predicted phases of these elements, in the same method. Most of those were relaxed by a learned potential and then loosely by DFT, which in a few left the potential's cell as it was.", "In our tests the cohesive energies of 22 transition metals missed by 0.4 eV per atom on average, and a compound carries its elements' errors in proportion.", "The formation energy leaves out zero-point energy, which matters with so much hydrogen, and in our tests those of compounds rich in N–H bonds lay 0.06 to 0.19 eV per atom below their measured enthalpies.", "The cohesive energy is relative to free atoms, and not to free molecules.", "An organic compound can lie far above the hull and still keep, since its bonds change only over high barriers.", "The groups are judged by their atoms' distances, and leave out bonds to metals.", "A label such as N1 counts that element's sites, in the structure's order.", "The formation energy is relative to N₂ molecules, H₂ molecules, ferromagnetic fcc Co (lower in r²SCAN+rVV10 than its usual form), graphite and O₂ molecules.", "Our list of phases has no other structure of this formula, so none was compared.", "Without a U, the gap in r²SCAN+rVV10 of a compound with moments on an open d shell can be several times too narrow.", "r²SCAN+rVV10 can choose the wrong magnetic order, or give one to a crystal that really has none."], "caution": "Some of these results are doubtful; see the notes after them.", "structure": {"cell": {"a": 7.285, "b": 9.028, "c": 10.28, "alpha": 92.8, "beta": 94.49, "gamma": 113.15}, "sites": [["N", "2i", 0.1807, 0.9609, 0.369], ["N", "2i", 0.2547, 0.1906, 0.5086], ["H", "2i", 0.0794, 0.6712, 0.9409], ["H", "2i", 0.11, 0.7572, 0.2439], ["H", "2i", 0.1365, 0.5043, 0.1159], ["H", "2i", 0.1423, 0.0199, 0.2945], ["H", "2i", 0.1861, 0.5995, 0.419], ["H", "2i", 0.1787, 0.5975, 0.687], ["H", "2i", 0.2313, 0.2511, 0.431], ["H", "2i", 0.3188, 0.9067, 0.0461], ["H", "2i", 0.3213, 0.2542, 0.5969], ["H", "2i", 0.3271, 0.0182, 0.6907], ["H", "2i", 0.3508, 0.7823, 0.7717], ["H", "2i", 0.3897, 0.0913, 0.0179], ["H", "2i", 0.3657, 0.6555, 0.9875], ["H", "2i", 0.3942, 0.4069, 0.7957], ["H", "2i", 0.4314, 0.6741, 0.6571], ["H", "2i", 0.4109, 0.5445, 0.2773], ["H", "2i", 0.4632, 0.7311, 0.128], ["Co", "1a", 0, 0, 0], ["C", "2i", 0.0831, 0.3762, 0.0846], ["C", "2i", 0.1205, 0.2857, 0.1973], ["C", "2i", 0.1609, 0.8063, 0.3444], ["C", "2i", 0.1725, 0.3511, 0.9607], ["C", "2i", 0.2014, 0.7226, 0.4413], ["C", "2i", 0.2406, 0.0399, 0.4907], ["C", "2i", 0.2639, 0.7991, 0.5703], ["C", "2i", 0.2826, 0.9558, 0.5934], ["C", "2i", 0.3085, 0.7094, 0.678], ["O", "2i", 0.0553, 0.1331, 0.1814], ["O", "2i", 0.1324, 0.2091, 0.9139], ["O", "2i", 0.2124, 0.3672, 0.3023], ["O", "2i", 0.2782, 0.4743, 0.9067], ["O", "2i", 0.2834, 1.0007, 0.0531], ["O", "2i", 0.4161, 0.7593, 0.0436], ["O", "2i", 0.4724, 0.3618, 0.7439]], "relaxed_in": "r²SCAN+rVV10", "before_relaxation": {"source": "a measured one from the Crystallography Open Database", "space_group": "P-1", "cell": {"a": 7.539, "b": 9.054, "c": 10.411, "alpha": 93.35, "beta": 93.31, "gamma": 112.1}, "sites": [["N", "2i", 0.1759, 0.9608, 0.3713], ["N", "2i", 0.2604, 0.1911, 0.5083], ["H", "2i", 0.0533, 0.6592, 0.9244], ["H", "2i", 0.1044, 0.7639, 0.2605], ["H", "2i", 0.1424, 0.4899, 0.1181], ["H", "2i", 0.1492, 0.0124, 0.3087], ["H", "2i", 0.176, 0.6126, 0.4202], ["H", "2i", 0.1891, 0.6109, 0.6807], ["H", "2i", 0.245, 0.2509, 0.4399], ["H", "2i", 0.3013, 0.918, 0.0313], ["H", "2i", 0.317, 0.2452, 0.5856], ["H", "2i", 0.3239, 0.0102, 0.678], ["H", "2i", 0.3433, 0.7744, 0.7512], ["H", "2i", 0.3541, 0.0645, 0.0042], ["H", "2i", 0.3686, 0.6655, 0.9957], ["H", "2i", 0.3998, 0.3905, 0.7787], ["H", "2i", 0.408, 0.6726, 0.6463], ["H", "2i", 0.4377, 0.5556, 0.2767], ["H", "2i", 0.4589, 0.7304, 0.1242], ["Co", "1a", 0, 0, 0], ["C", "2i", 0.0878, 0.3742, 0.0898], ["C", "2i", 0.1326, 0.2836, 0.1979], ["C", "2i", 0.151, 0.8044, 0.3456], ["C", "2i", 0.1652, 0.3487, 0.9616], ["C", "2i", 0.192, 0.7209, 0.4391], ["C", "2i", 0.2401, 0.0391, 0.4895], ["C", "2i", 0.2586, 0.7968, 0.565], ["C", "2i", 0.2812, 0.9532, 0.5891], ["C", "2i", 0.3037, 0.7057, 0.6699], ["O", "2i", 0.0777, 0.1328, 0.1796], ["O", "2i", 0.1206, 0.2079, 0.9119], ["O", "2i", 0.2187, 0.3628, 0.3007], ["O", "2i", 0.2662, 0.4704, 0.9091], ["O", "2i", 0.2706, 0.9891, 0.0189], ["O", "2i", 0.4168, 0.7586, 0.0471], ["O", "2i", 0.4672, 0.3648, 0.7412]]}}, "values": {"formation_energy_eV_per_atom": -0.595, "energy_above_hull_meV_per_atom": 94, "cohesive_energy_eV_per_atom": 4.57, "band_gap_eV": 1.94, "gap_is_direct": true, "least_direct_gap_eV": 1.94, "density_g_per_cm3": 1.59, "volume_Å3_per_atom": 8.7, "magnetic_order": "ferromagnetic", "kind_of_order_is_decided_in_this_method": false, "net_moment_μB_per_formula_unit": 3.0, "covalent_groups_of_non_metals_per_formula_unit": {"C6H9N2": 2, "C3H2O4": 2, "H2O": 6}, "dimensions_of_bonding": 0, "is_polar": false, "nearest_neighbours_Å": {"H–O": 0.98, "N–H": 1.02, "H–C": 1.08, "C–O": 1.26, "N–C": 1.33, "C–C": 1.36, "Co–O": 2.04}, "neighbours": {"N1": "1 H at 1.04 Å and 2 C at 1.35 and 1.36 Å (C–N–C 122°)", "N2": "2 H at 1.02 and 1.03 Å (119° apart) and 1 C at 1.33 Å", "H1, H2, H3, H5, H6, H10, H11 and H15": "1 C at 1.08 to 1.09 Å", "H4, H7 and H9": "1 N at 1.02 to 1.04 Å, facing 1 O at 1.76 to 1.82 Å (N–H···O 171 to 175°)", "H8, H12, H13, H14, H16 and H17": "1 O at 0.98 to 0.99 Å, facing 1 O at 1.65 to 1.74 Å (O–H···O 167 to 176°)", "Co": "6 O (2 at 2.04 and 4 at 2.09 Å) [CoO₆ octahedron, angles 83 to 97°]", "C1": "2 H at 1.09 Å (108° apart) and 2 C at 1.52 Å (C–C–C 114°)", "C2 and C4": "2 O at 1.26 to 1.27 Å (123 to 124° apart) and 1 C at 1.52 Å", "C3": "1 H at 1.08 Å, 1 N at 1.35 Å and 1 C at 1.36 Å (N–C–C 121°)", "C5 and C8": "1 H at 1.08 Å and 2 C at 1.36 to 1.42 Å (C–C–C 119 to 121°)", "C6": "2 N at 1.33 and 1.36 Å and 1 C at 1.41 Å", "C7": "3 C (1 at 1.37, 1 at 1.42 and 1 at 1.49 Å)", "C9": "3 H at 1.09 Å and 1 C at 1.49 Å", "O1 and O2": "1 C at 1.26 to 1.27 Å and 1 Co at 2.04 to 2.09 Å (C–O–Co 125 to 128°)", "O3 and O4": "1 C at 1.26 Å", "O5": "2 H at 0.98 and 0.99 Å (108° apart) and 1 Co at 2.09 Å", "O6 and O7": "2 H at 0.98 to 0.99 Å (103 to 106° apart)"}, "lowest_mixture_of_other_formulas": [{"formula": "(NH4)2CO3·H2O", "space_group": "Pnma", "share_of_atoms": 0.359, "formation_energy_eV_per_atom": -0.855, "structure_is_from": "OQMD"}, {"formula": "H2O", "space_group": "R-3", "share_of_atoms": 0.296, "formation_energy_eV_per_atom": -1.067, "structure_is_from": "the Materials Project"}, {"formula": "C", "share_of_atoms": 0.232}, {"formula": "NH3·H2O", "space_group": "Pbca", "share_of_atoms": 0.099, "formation_energy_eV_per_atom": -0.675}, {"formula": "Co", "share_of_atoms": 0.014}], "energy_above_that_mixture_meV_per_atom": 94}, "measured": ["Measured at 150 K: a = 7.539 Å, b = 9.054 Å, c = 10.411 Å, α = 93.35°, β = 93.31° and γ = 112.10° (Choudhury et al., Dalton Transactions, 2009; COD 7002286). The relaxed volume is 5.7% smaller. In the measured cell, the relaxed fractional coordinates put the farthest atom 0.36 Å from its measured place."], "notes_on_the_results": {"notes": ["Another state ties with parallel spins, which are shown by convention.", "Its volume ends 6% smaller than in the measured structure from which it began. The calculation leaves out thermal and zero-point expansion.", "The strongest bonds, judged by their lengths, form separate CoH₈C₆O₁₀, C₆H₉N₂ and H₂O groups, and the shortest contact between those is H–O at 1.65 Å. Between atoms other than H it is O–O at 2.65 Å.", "Started from a learned potential's guess instead, DFT ends with 14 of the 71 atoms over 0.15 Å from the places that are given, by up to 0.87 Å for O, in a cell that is strained by up to 3%. That is 16 meV higher for all 71 atoms together, though on another k-mesh.", "The magnetic order is undecided, since the lowest states are too close to rank with confidence. The spins lie 7.3 Å or more apart and hardly couple, so they would be paramagnetic at all but the lowest temperatures.", "The band gap is direct, at the zone-boundary point k = (0, 0.5, −0.5). Both edges of the gap belong to the minority spin. The conduction bands are as low at Γ, to within 0.01 eV. Here k is in the reciprocal axes of the conventional cell."]}, "run_times": {"relaxation_and_ground_state": ["The learned potential PET-OMat, first guess at the structure, which DFT may not use (71 atoms): 40 s on 4 vCPUs (AMD EPYC).", "r²SCAN+rVV10 single point, 33 runs: from 8 s (71 atoms, 18 k-points, light settings) to 92 s (71 atoms, 72 k-points, spin-polarised) on 16 vCPUs, summing to 15 min.", "r²SCAN+rVV10 relaxation, 12 runs (spin-polarised): from 22 s (71 atoms, 18 k-points, 2 steps) to 3.2 min (71 atoms, 72 k-points, 2 steps) on 16 vCPUs, summing to 15 min.", "r²SCAN+rVV10 single point with band energies, 2 runs (71 atoms, 72 k-points, spin-polarised): 93 s (bands at 30 k-points) and 3.2 min (bands at 95 k-points) on 16 vCPUs.", "Together these used 9.4 vCPU-hours."]}}